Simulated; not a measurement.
{"material": "amorphous SiO₂/largely crystalline HfO₂ with an oxide layer of 50% Ag and 50% Mg", "family": "dipole layers between amorphous silica and largely crystalline hafnia", "design": {"dopant": "Mg", "codopant": "Ag", "share": 50}, "added_cations_1e14_per_cm2": {"Ag": 3.63, "Mg": 3.63}, "method": "Learned potentials made this structure. NEP89 quenched the two films, and PET-MAD relaxed them, and then, with every mass set to 25 u, melted the middle of the stack at 5000 K, held it at 3200 K for 4.5 ps, cooled it to 1400 K in 9 ps and then to 100 K, and relaxed it. r²SCAN at 500 eV (PAW, Γ point, dipole correction) then relaxed it for up to 12 steps, towards 0.12 eV/Å. Atoms tagged 0 stayed where the potentials put them, and those tagged 2 moved as one body. The undoped stacks' and crystalline oxides' values were calculated beforehand in the DFT code, with the same PAW files. A threshold shift is the vacuum step of a blank, which is the same stack with a layer of HfO₂, less this stack's.", "check_against_measurements": "This method missed its check: for six elements, differences between mean shifts were 0.32 V off, where 0.25 was allowed and predicting no change gives 0.44. That supports a large change's direction, and not its size. The other quantities are unchecked. No measured shift was compared for Ag.", "limits": "There is no silicon channel, gate metal or fixed charge, and the layer was put at the interface by hand. The potentials have no explicit long-range electrostatics. PET-MAD's energies favour large dipoles more than r²SCAN's do, so it probably exaggerates differences between layers. The slab's free faces can set its gap. The melt's height is fixed by an assumed volume for each oxide, which the added thickness mostly repeats.", "note": "This is one small glass. Its step scatters from glass to glass by 0.6 to 1.2 V, depending on the layer, so only the mean of many is a prediction. A state's shares are as the DFT code divides it among the atoms, and another division would give other shares.", "zero_of_the_shifts": "The blank only adds HfO₂ to HfO₂, which should shift nothing, yet its vacuum step lies 0.26 ± 0.05 V from that of the stack with no layer, for an unknown cause. So the zero of these shifts is unsure by about that much, and those from the blank were mostly more negative than the measured ones.", "threshold_shift_of_all_cells_V": {"mean": -0.776, "standard_error": 0.081, "cells": 123, "mean_from_the_stack_with_no_layer": -0.506}, "r2SCAN": {"vacuum_step_hafnia_less_silica_eV": 0.92, "slab_gap_eV": 1.308, "highest_filled_state_shares": {"O": 0.9, "Si": 0.0, "Hf": 0.04, "Ag": 0.05, "Mg": 0.0}, "lowest_empty_state_shares": {"O": 0.4, "Si": 0.22, "Hf": 0.0, "Ag": 0.37, "Mg": 0.01}, "threshold_shift_V": -2.528, "largest_force_left_eV_per_angstrom": 0.066, "dopants": {"Ag": {"effective_coordination_number": 2.79, "oxygen_bond_angstrom": 2.343, "share_of_its_oxygens_on_Si": 0.55, "share_of_its_oxygens_on_Hf": 0.55}, "Mg": {"effective_coordination_number": 3.71, "oxygen_bond_angstrom": 1.995, "share_of_its_oxygens_on_Si": 0.81, "share_of_its_oxygens_on_Hf": 0.5}}, "Si_O_Si_bridges": 38, "oxygens_on_one_Si": 19, "O_O_bonds": 0}, "structure_from_the_learned_potentials": {"cell_angstrom": [10.5, 10.5, 28.0], "elements": "O O O Si O Si O Si O O O Si Si O Si O Si O O Si O O O Si Si O O O Si Si O Si O Si O Si O Si O Si O O Si O Si O O O O Si O O O O O O O O O O Si O Si O Si O O O O O Si O Hf Hf O Hf O O O O O O Hf O Hf Hf O Hf O Hf O O O O O Hf Hf Hf O O Hf O Hf O O O O Hf Hf O O O Hf O O O Hf O O Hf O O O Hf O O O O O O Hf O Hf O O O Hf O O Hf O O Hf O Ag O O O Ag Mg O Mg Ag Ag Mg O Mg O", "tags": "11101001101000111110100100000011100101010110010010110101001111001000111022211212212212111122111211121212112121212212112221222121211121221212122111111111111111", "positions_angstrom": [[2.676, 5.807, 9.834], [3.346, 4.767, 12.088], [4.64, 0.726, 9.809], [3.048, 6.274, 8.357], [5.846, 5.753, 9.643], [3.704, 4.766, 5.891], [3.866, 1.414, 7.402], [5.149, 1.83, 10.968], [9.127, 7.56, 12.587], [5.513, 8.206, 5.277], [6.85, 4.789, 12.008], [8.765, 9.824, 6.21], [5.03, 0.634, 8.219], [2.208, 0.648, 5.453], [10.455, 3.496, 12.895], [4.457, 7.03, 11.506], [5.631, 7.174, 8.918], [6.671, 8.41, 12.332], [8.561, 1.459, 9.664], [8.962, 6.721, 6.401], [1.872, 7.09, 11.918], [8.94, 5.704, 7.68], [10.147, 10.12, 5.365], [3.086, 6.185, 11.358], [7.987, 1.631, 8.196], [7.657, 6.452, 5.43], [0.04, 3.918, 8.838], [5.44, 9.821, 7.327], [5.764, 9.775, 5.72], [8.961, 4.293, 8.477], [8.783, 10.032, 11.715], [5.326, 8.417, 11.46], [0.704, 1.404, 9.118], [3.611, 1.467, 5.802], [2.461, 5.691, 5.288], [6.741, 5.6, 15.555], [8.666, 0.412, 7.399], [1.94, 5.128, 15.812], [1.766, 6.825, 7.535], [0.998, 10.353, 8.991], [6.324, 6.992, 7.474], [8.031, 4.376, 9.773], [2.713, 3.303, 11.888], [6.371, 1.542, 8.269], [6.106, 6.777, 5.869], [4.921, 1.0, 16.067], [8.414, 3.063, 7.547], [5.112, 5.533, 5.466], [4.29, 9.521, 12.006], [1.471, 6.856, 5.926], [6.015, 8.41, 9.914], [1.54, 9.551, 10.19], [4.819, 0.511, 5.125], [1.985, 3.171, 10.44], [8.879, 8.308, 6.806], [5.582, 3.238, 10.255], [3.632, 4.993, 7.512], [3.628, 3.132, 5.479], [10.105, 5.097, 12.917], [10.069, 2.789, 11.369], [8.187, 8.906, 12.696], [7.677, 6.26, 16.774], [1.202, 9.896, 5.872], [1.726, 8.403, 5.392], [6.547, 4.543, 10.474], [1.096, 9.805, 7.476], [4.09, 7.516, 8.555], [7.354, 10.024, 5.393], [9.604, 2.775, 14.036], [3.855, 2.153, 11.952], [0.496, 2.824, 9.957], [10.402, 6.494, 5.659], [4.119, 9.318, 22.441], [9.376, 9.313, 22.453], [5.266, 0.565, 22.875], [2.441, 9.262, 18.617], [9.213, 3.926, 18.172], [0.34, 2.313, 21.057], [10.048, 7.862, 15.28], [5.592, 5.817, 21.056], [5.262, 4.068, 22.87], [1.671, 7.513, 19.213], [4.115, 5.814, 22.44], [8.122, 2.313, 20.87], [7.96, 8.181, 15.712], [1.457, 0.565, 21.339], [4.362, 9.596, 18.371], [0.481, 7.064, 13.494], [0.373, 4.939, 16.387], [0.804, 5.847, 18.33], [0.343, 9.315, 21.058], [8.117, 5.816, 20.869], [2.707, 8.569, 16.6], [1.24, 4.104, 19.206], [5.211, 5.652, 15.926], [1.452, 7.564, 21.335], [9.295, 3.31, 16.067], [7.886, 2.339, 18.695], [6.849, 7.445, 19.265], [2.826, 0.57, 22.814], [1.156, 9.271, 15.64], [0.019, 7.559, 22.868], [5.87, 10.239, 17.374], [5.262, 7.565, 22.872], [0.332, 2.19, 16.677], [6.657, 0.737, 19.064], [8.08, 0.565, 22.832], [7.875, 5.912, 18.768], [4.116, 2.314, 22.443], [9.508, 0.97, 18.945], [2.865, 5.811, 20.852], [2.525, 5.907, 17.137], [1.453, 4.063, 21.336], [2.871, 9.326, 20.853], [1.318, 8.91, 13.625], [5.597, 9.318, 21.061], [0.811, 2.206, 18.544], [7.237, 6.7, 14.425], [2.822, 4.066, 22.809], [9.374, 2.31, 22.453], [0.337, 5.812, 21.053], [9.613, 6.998, 18.626], [8.077, 7.566, 22.826], [6.707, 4.066, 21.352], [0.019, 4.062, 22.871], [7.918, 2.048, 16.75], [2.869, 2.313, 20.852], [2.715, 3.775, 15.424], [2.823, 7.567, 22.804], [1.586, 0.466, 19.283], [9.322, 9.463, 18.811], [6.755, 4.059, 19.18], [9.371, 5.811, 22.452], [8.04, 9.48, 14.205], [8.076, 4.064, 22.826], [8.126, 9.323, 20.87], [3.09, 1.93, 16.019], [0.023, 0.562, 22.873], [0.416, 9.413, 17.599], [6.711, 0.566, 21.356], [8.031, 9.452, 17.361], [5.596, 2.315, 21.062], [6.706, 7.566, 21.353], [5.912, 8.6, 16.17], [6.587, 2.831, 13.682], [1.541, 3.122, 12.99], [2.791, 2.226, 17.882], [1.87, 6.152, 14.574], [5.241, 0.058, 13.966], [4.246, 7.253, 16.446], [6.372, 1.38, 11.938], [8.329, 1.41, 11.541], [4.422, 3.269, 19.045], [9.03, 9.558, 9.576], [8.141, 5.83, 12.914], [1.95, 0.531, 15.32], [2.358, 9.089, 11.959], [7.513, 4.23, 15.141]]}, "structure_after_r2SCAN": {"cell_angstrom": [10.5, 10.5, 28.0], "elements": "O O O Si O Si O Si O O O Si Si O Si O Si O O Si O O O Si Si O O O Si Si O Si O Si O Si O Si O Si O O Si O Si O O O O Si O O O O O O O O O O Si O Si O Si O O O O O Si O Hf Hf O Hf O O O O O O Hf O Hf Hf O Hf O Hf O O O O O Hf Hf Hf O O Hf O Hf O O O O Hf Hf O O O Hf O O O Hf O O Hf O O O Hf O O O O O O Hf O Hf O O O Hf O O Hf O O Hf O Ag O O O Ag Mg O Mg Ag Ag Mg O Mg O", "tags": "11101001101000111110100100000011100101010110010010110101001111001000111022211212212212111122111211121212112121212212112221222121211121221212122111111111111111", "positions_angstrom": [[2.702, 5.768, 9.818], [3.422, 4.681, 12.035], [4.655, 0.671, 9.801], [3.048, 6.274, 8.357], [5.826, 5.683, 9.587], [3.704, 4.766, 5.891], [3.866, 1.414, 7.402], [5.189, 1.771, 10.959], [9.27, 7.44, 12.476], [5.513, 8.206, 5.277], [6.84, 4.721, 11.975], [8.765, 9.824, 6.21], [5.03, 0.634, 8.219], [2.208, 0.648, 5.453], [10.506, 3.357, 12.842], [4.532, 6.943, 11.482], [5.629, 7.134, 8.922], [6.792, 8.222, 12.311], [8.558, 1.434, 9.658], [8.962, 6.721, 6.401], [1.952, 7.019, 11.892], [8.94, 5.704, 7.68], [10.147, 10.12, 5.365], [3.152, 6.11, 11.344], [7.987, 1.631, 8.196], [7.657, 6.452, 5.43], [0.04, 3.918, 8.838], [5.44, 9.821, 7.327], [5.764, 9.775, 5.72], [8.961, 4.293, 8.477], [8.816, 9.943, 11.696], [5.425, 8.311, 11.476], [0.719, 1.395, 9.062], [3.611, 1.467, 5.802], [2.461, 5.691, 5.288], [6.935, 5.281, 15.507], [8.666, 0.412, 7.399], [2.119, 4.8, 15.678], [1.766, 6.825, 7.535], [1.12, 10.372, 8.985], [6.324, 6.992, 7.474], [8.03, 4.374, 9.765], [2.767, 3.227, 11.852], [6.371, 1.542, 8.269], [6.106, 6.777, 5.869], [5.241, 0.724, 16.076], [8.414, 3.063, 7.547], [5.112, 5.533, 5.466], [4.414, 9.423, 12.041], [1.471, 6.856, 5.926], [6.066, 8.347, 9.911], [1.647, 9.574, 10.189], [4.819, 0.511, 5.125], [2.04, 3.127, 10.39], [8.879, 8.308, 6.806], [5.578, 3.18, 10.217], [3.632, 4.993, 7.512], [3.628, 3.132, 5.479], [10.148, 4.943, 12.845], [10.122, 2.699, 11.305], [8.31, 8.759, 12.668], [7.836, 5.956, 16.736], [1.202, 9.896, 5.872], [1.726, 8.403, 5.392], [6.527, 4.487, 10.45], [1.096, 9.805, 7.476], [4.09, 7.516, 8.555], [7.354, 10.024, 5.393], [9.676, 2.538, 13.923], [3.891, 2.066, 11.927], [0.543, 2.804, 9.919], [10.402, 6.494, 5.659], [4.399, 8.914, 22.377], [9.656, 8.909, 22.389], [5.546, 0.16, 22.811], [2.704, 8.884, 18.576], [9.414, 3.531, 18.074], [0.619, 1.908, 20.992], [10.232, 7.623, 15.251], [5.871, 5.412, 20.992], [5.542, 3.663, 22.806], [1.961, 7.114, 19.142], [4.395, 5.41, 22.376], [8.402, 1.909, 20.806], [8.152, 7.86, 15.669], [1.737, 0.16, 21.274], [4.624, 9.186, 18.281], [0.582, 6.893, 13.499], [0.594, 4.526, 16.301], [1.087, 5.473, 18.265], [0.622, 8.91, 20.994], [8.397, 5.412, 20.805], [2.906, 8.279, 16.502], [1.463, 3.708, 19.126], [5.388, 5.39, 15.785], [1.731, 7.159, 21.27], [9.481, 2.902, 16.04], [8.133, 1.937, 18.657], [7.147, 7.067, 19.208], [3.105, 0.165, 22.75], [1.363, 9.091, 15.651], [0.299, 7.155, 22.804], [6.141, 9.884, 17.339], [5.541, 7.161, 22.808], [0.48, 1.73, 16.616], [6.916, 0.332, 19.033], [8.36, 0.161, 22.768], [8.136, 5.515, 18.709], [4.396, 1.91, 22.379], [9.756, 0.561, 18.91], [3.144, 5.407, 20.787], [2.722, 5.606, 16.98], [1.733, 3.658, 21.272], [3.15, 8.921, 20.789], [1.423, 8.742, 13.634], [5.877, 8.913, 20.997], [1.05, 1.806, 18.471], [7.506, 6.35, 14.375], [3.102, 3.662, 22.745], [9.653, 1.906, 22.389], [0.616, 5.408, 20.989], [9.883, 6.576, 18.546], [8.356, 7.161, 22.762], [6.987, 3.661, 21.288], [0.298, 3.657, 22.806], [8.142, 1.604, 16.715], [3.149, 1.908, 20.788], [2.959, 3.48, 15.288], [3.102, 7.162, 22.74], [1.884, 0.101, 19.211], [9.538, 9.066, 18.799], [7.005, 3.66, 19.122], [9.651, 5.407, 22.388], [8.196, 9.241, 14.199], [8.355, 3.66, 22.762], [8.405, 8.918, 20.806], [3.434, 1.669, 15.942], [0.303, 0.158, 22.809], [0.654, 9.056, 17.601], [6.991, 0.162, 21.291], [8.252, 9.065, 17.338], [5.876, 1.911, 20.998], [6.986, 7.162, 21.289], [6.126, 8.299, 16.058], [6.679, 2.59, 13.728], [1.593, 3.023, 12.936], [3.011, 1.906, 17.776], [1.956, 5.821, 14.437], [5.382, -0.214, 14.009], [4.446, 6.977, 16.345], [6.433, 1.321, 11.886], [8.399, 1.336, 11.555], [4.679, 2.86, 18.974], [9.002, 9.533, 9.562], [8.262, 5.716, 12.721], [2.311, 0.27, 15.258], [2.447, 9.015, 11.984], [7.626, 3.842, 15.224]]}, "run_times": ["melt and quench of 2 cells with the learned potential PET-MAD, 64 runs (158 atoms): 2,712 to 5,168 s each on 4 vCPUs (AMD EPYC, Intel Xeon).", "r²SCAN relaxation, 124 runs (158 atoms): 103 to 993 s each on 16 vCPUs (AMD EPYC, Intel Xeon).", "HSE06 single point, 3 runs (158 atoms): 887 to 1,082 s each on 16 vCPUs (Intel Xeon)."]}